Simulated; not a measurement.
{"formula": "SrRuF5", "space_group": "C2/c", "property": "a calculation that gave no result", "of": {"calculation": "magnetocrystalline anisotropy", "settings": {"functional": "r2SCAN", "self-consistent": false}}, "method": {"name": "magnetocrystalline anisotropy, for the crystal as relaxed in r²SCAN", "program": "dft"}, "notes": ["The remaining notes are on the crystal's structure and ground state.", "r²SCAN can choose the wrong magnetic order, or give one to a crystal that really has none."], "caution": "The crystal's structure or ground state is in some doubt; see the notes after the results.", "structure": {"cell": {"a": 9.497, "b": 6.801, "c": 7.944, "beta": 114.76}, "sites": [["Sr", "4e", 0, 0.4532, 0.25], ["Ru", "4a", 0, 0, 0], ["F", "4e", 0, 0.0842, 0.25], ["F", "8f", 0.0108, 0.2898, 0.9712], ["F", "8f", 0.2261, 0.0187, 0.6158]], "relaxed_in": "r²SCAN", "starting_structure": "a calculated one from the Alexandria database"}, "ground_state": {"method": "r²SCAN", "program": "dft", "energy_above_hull_meV_per_atom": 51, "magnetic_order": "antiferromagnetic"}, "notes_on_the_results": {"notes": ["The anisotropy is not settled, since second variation couldn't be solved, and self-consistent runs alone aren't made for an order of so low a symmetry. The finest k-mesh has 75 points, with a smearing of 0.05 eV.", "The remaining notes are on the crystal's structure and ground state.", "Without a U, the gap in r²SCAN of a compound with moments on an open d shell can be several times too narrow.", "The ground state leaves out spin–orbit coupling, which is strong on Ru, and can change or remove the moments, and with them the order and any gap."]}, "run_times": {"this_calculation": ["r²SCAN single point with force-theorem magnetic anisotropy, stopped by an error (14 atoms, 75 k-points, spin-polarised): 54 s on 16 vCPUs (AMD EPYC).", "r²SCAN single point (14 atoms, 75 k-points, spin-polarised): 28 s on 16 vCPUs (AMD EPYC).", "pymatgen, Ewald sums of magnetic dipoles: 1 s on 4 vCPUs (Intel Xeon).", "Together these used 22 vCPU-minutes."]}}